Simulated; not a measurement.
{"subject": "2H-WSe₂ with As on 2.08% of the Se sites (6.7×10²⁰ cm⁻³)", "series": ["Dopants on 2.08% of the Se sites of 2H-WSe₂ (6.7×10²⁰ cm⁻³)", "As on Se in 2H-WSe₂"], "host": {"name": "2H-WSe₂", "space_group": "P6_3/mmc", "conventional_vectors_ang": {"a": [3.3, 0.0, 0.0], "b": [-1.65, 2.858, 0.0], "c": [0.0, 0.0, 13.151]}, "about": "Its lattice was relaxed beforehand in our DFT code, with r²SCAN+rVV10. It's the bulk layered crystal, and not a monolayer. Where the cell has several layers, only one holds a dopant.", "conduction_edge_at": "0.54 of the way from Γ to K", "valence_edge_at": "Γ"}, "cell": {"about": "One neutral dopant in a periodic cell with the undoped lattice, so the dopants form an ordered array, all of them substitutional, with no pairs, clusters or compensating defects. It doesn't show whether so much can be dissolved, or how much of it would be active in a real sample. In particular, one neutral dopant can't form a negative DX centre by taking another's electron.", "formula": "W24Se47As", "nearest_dopants_apart_ang": 11.4, "vectors_ang": [[-9.9, -5.716, 0.0], [-9.9, 5.716, 0.0], [0.0, 0.0, -13.151]]}, "structure": {"method": "r²SCAN+rVV10 in VASP 6.6.1 (our patched build), on a k-mesh of 3×3×3, through Γ, with our own optimiser. PBEsol first relaxed 6 starts with no symmetry in a cell of 72 atoms: the dopant on its site, with its neighbours moved out or in, with a bond broken in either of two ways, and shaken. r²SCAN+rVV10 then relaxed the lowest few there, each with the symmetry that it nearly had, and the best once more with no symmetry and a bond stretched. A form with less symmetry is taken only if it's lower by about 0.03 eV. In r²SCAN+rVV10, a dopant whose valence differs from the replaced atom's began with a moment, and unless one is given lost it, or was lower without it. A hybrid's own relaxation, which wasn't run, might trap a carrier that this leaves free.", "site": "Se site, beside 3 W", "point_group": "3m", "keeps_the_site's_symmetry": true, "dopant's_move_ang": 0.04, "bonds_ang": ["W 2.540", "W 2.540", "W 2.540"], "the_replaced_atom's_bonds_ang": ["W 2.533", "W 2.533", "W 2.533"], "atoms_near_the_dopant_ang": ["As 0.000 0.000 0.000", "W 0.000 1.890 1.696", "W -1.637 -0.945 1.696", "W 1.637 -0.945 1.696", "Se -3.291 0.001 0.033", "Se 1.644 -2.850 0.033", "Se -1.644 -2.850 0.033", "Se 1.646 2.849 0.033", "Se -1.646 2.849 0.033", "Se 3.291 0.001 0.033", "Se 0.000 0.000 3.373", "Se -1.647 -0.951 -3.188", "Se 0.000 1.902 -3.188", "Se 1.647 -0.951 -3.188", "W 0.000 -3.820 1.695", "W 3.308 1.910 1.695", "W -3.308 1.910 1.695"]}, "lattice_strain": {"method": "r²SCAN+rVV10 in VASP 6.6.1 (our patched build): the doped cell's stress, less the undoped cell's and corrected for the plane waves' cutoff and the forces left on its atoms, over the host's stiffness. This is the strain that would free the cell, to first order, averaged over the dopant's orientations. It includes the free carriers' own effect. The bands below are at the undoped lattice, and the gap's further change is the undoped host's under this strain, in r²SCAN+rVV10.", "known_error": "Against measured lattices, for 17 dopants in Si, Ge, diamond, GaAs, GaSb and two oxides, the median error in the strain over the dopants' density was 0.25 Å³, or 9%, with every sign right, which passed our check. In those oxides, Nb's in SrTiO₃ was 1% too large, and Sn's in In₂O₃ 37% too small. It has no layered host. ", "mean_linear_strain_percent": -0.127, "by_axis_percent": {"across c": 0.143, "along c": -0.666}, "linear_strain_over_the_dopants'_density_ang3": -1.88, "gap's_further_change_eV": -0.033}, "bands": {"method": "Each method is a self-consistent run in VASP 6.6.1 (our patched build) on the structure above, with a Gaussian smearing of 0.08 eV and no spin–orbit coupling. Our own script unfolds its orbitals by projecting them on the host's Bloch states. A doped cell's band edge is where most of the weight of the host's edge state has gone, so the dopant's own states may lie in the gap beyond it. Where the dopant splits degenerate states, an edge or valley is the mean of those that fold onto one k-point of the cell. Changes are from the same cell with no dopant, and an edge's own shift is against the mean potential at the cores of the host's atoms beyond the dopant's neighbours. A share on an atom is that of the weight within all the atoms' spheres. Carriers count as free where over half of their orbital (or 35%, if that gives a whole number of them) lies on the host's few states nearest the edge, or nearly all on its nearest dozen, and the edge itself holds some. Two filled orbitals that share one such state evenly count as one. The plane waves reach 330 eV, with the PAW files As_GW, Se_GW and W_sv. The undoped host's Fermi surface for that many carriers comes from fine k-meshes of its primitive cell, in the same method, at 0 K, and gives the rigid bands' values. The unfolded band's shift and slope at 4 pairs of k-points then give the values with the dopant, and those with the same carriers in a uniform background in its place. Those points lie away from the array's Bragg planes, on HSE06's surface for the nearest of 0.5, 1, 2 or 3 carriers in the cell. An ordered array also slows an orbital just by mixing in the host's states that it folds nearby, as a random alloy wouldn't. So the slope is divided by that which the same mixture of up to 14 of the nearest would have in the rigid bands. The Fermi level and the edges keep the array's repulsion between those states, except among nearly level ones, whose mean is taken. The optical mass is ne²/ε₀ωp², with ωp unscreened, so a measured plasma edge lies lower by about √ε∞. It has no enhancement by phonons. None of these functionals has the carriers' dynamical screening, which narrows a real doped crystal's gap, and only the hybrid has part of their exchange.", "known_error": "The masses missed our check against measured plasma energies: for 10 pairs of host and dopant, HSE06's median error was 32%, and the meta-GGAs' 19 to 34%. In HSE06, Mo in In₂O₃ got no mass, and counts as a miss. P in Ge was within 1%, Sn in In₂O₃ about 10% too light, C in GaAs 45% too heavy, and Nb in SrTiO₃ 65% too light. Two labs' masses for Al in ZnO themselves differ by a factor of 1.8. The rise of the absorption edge, or of the Fermi level over the valence edge, missed our check: for 10 donors in oxides and GaN, HSE06's was always above the measured one, by a median of 0.24 eV, or 82%, and the meta-GGAs' by 0.23 to 0.29 eV. It had the right order in 39 of the 41 pairs of one lab's samples that differ by over 0.05 eV. The gap's narrowing by carriers missed our check: for Si in β-Ga₂O₃ and Zn in GaAs, HSE06 gave only about 12% of that inferred from measurements, and the meta-GGAs about 5%. In our tests on F in ZnO and Al in Si, a cutoff of 620 eV with finer grids moved the meta-GGAs' change of gap, Fermi level and mass by at most 1%. For Al in 54 atoms of Si, a finer k-mesh moved HSE06's by 3%, 1% and under 1%. The array's shape matters. For 147 dopants in two shapes of cell, scaled to one concentration, r²SCAN's change of gap differed by a median of 0.012 eV (28% of it), and for one in ten by over 0.04 eV, or more than its own size. Between two shapes of cell, for 120 donors and acceptors in r²SCAN, the dopant's effect on the Fermi level differed by a median of 0.006 eV (2% of its depth), and for one in ten by over 0.04 eV (9%). Its effect on the mass differed by under 4% of the mass for nine in ten. ", "HSE06, a screened hybrid": {"k_mesh": "2×2×2, shifted off Γ", "spin": "It was run without spin.", "outcome": "Each dopant gives 1 free hole to the host's valence band, or 6.7×10²⁰ cm⁻³.", "undoped_gap_eV": 1.497, "gap_change_eV": -0.091, "conduction_edge": {"shift_eV": 0.032, "weight_kept_percent": 99, "on_the_dopant_percent": 0.2}, "valence_edge": {"shift_eV": 0.122, "weight_kept_percent": 95, "on_the_dopant_percent": 3.1}, "next_valleys": [{"band": "conduction", "at": "0.25 of the way from K to H", "from_the_edge_when_undoped_eV": 0.256, "change_eV": -0.01}, {"band": "valence", "at": "K", "from_the_edge_when_undoped_eV": 0.19, "change_eV": 0.015}], "free_holes": {"with_the_dopant": {"fermi_level_below_the_valence_edge_eV": 0.291, "fermi_level_below_the_conduction_edge_eV": 1.697, "optical_mass_in_electron_masses": 0.758, "unscreened_plasma_energy_eV": 1.11}, "undoped_in_a_uniform_background": {"gap_change_eV": -0.03, "fermi_level_below_the_valence_edge_eV": 0.31, "optical_mass_in_electron_masses": 0.733, "unscreened_plasma_energy_eV": 1.12}, "undoped_with_rigid_bands": {"fermi_level_below_the_valence_edge_eV": 0.295, "optical_mass_in_electron_masses": 0.754, "optical_mass_by_axis": {"across c": 0.662, "along c": 1.04}, "unscreened_plasma_energy_eV": 1.11, "states_at_the_fermi_level_per_eV_cm3": 5.2e+21}}, "band_at_the_fermi_surface": {"slope_over_the_undoped_band's": 1.0, "at_each_pair_of_k_points": [1.0, 1.0, 0.99, 0.99], "with_only_the_seven_nearest_put_down_to_the_array": 0.97, "with_the_array's_own_slowing": 0.93, "weight_kept_percent": 84, "on_the_dopant_percent": 3.9, "mostly_in_its_shell": "p", "on_the_replaced_atom_when_undoped_percent": 0.5}}, "r²SCAN, a meta-GGA": {"k_mesh": "5×5×5, through Γ", "spin": "It was run without spin.", "outcome": "Each dopant gives 1 free hole to the host's valence band, or 6.7×10²⁰ cm⁻³.", "undoped_gap_eV": 1.136, "gap_change_eV": -0.051, "conduction_edge": {"shift_eV": 0.028, "weight_kept_percent": 99, "on_the_dopant_percent": 0.2}, "valence_edge": {"shift_eV": 0.079, "weight_kept_percent": 95, "on_the_dopant_percent": 3.0}, "next_valleys": [{"band": "conduction", "at": "0.25 of the way from K to H", "from_the_edge_when_undoped_eV": 0.255, "change_eV": -0.005}, {"band": "valence", "at": "K", "from_the_edge_when_undoped_eV": 0.225, "change_eV": -0.019}], "free_holes": {"with_the_dopant": {"fermi_level_below_the_valence_edge_eV": 0.271, "fermi_level_below_the_conduction_edge_eV": 1.356, "optical_mass_in_electron_masses": 0.863, "unscreened_plasma_energy_eV": 1.04}, "undoped_in_a_uniform_background": {"gap_change_eV": 0.008, "fermi_level_below_the_valence_edge_eV": 0.293, "optical_mass_in_electron_masses": 0.832, "unscreened_plasma_energy_eV": 1.06}, "undoped_with_rigid_bands": {"fermi_level_below_the_valence_edge_eV": 0.294, "optical_mass_in_electron_masses": 0.83, "optical_mass_by_axis": {"across c": 0.752}, "unscreened_plasma_energy_eV": 1.06, "states_at_the_fermi_level_per_eV_cm3": 5.3e+21}, "rigid_bands'_change_with_spin_orbit_coupling": {"fermi_level's_depth_eV": -0.056, "optical_mass_percent": -10}}, "band_at_the_fermi_surface": {"slope_over_the_undoped_band's": 0.96, "at_each_pair_of_k_points": [0.98, 0.96, 0.96, 0.96], "with_only_the_seven_nearest_put_down_to_the_array": 0.93, "with_the_array's_own_slowing": 0.89, "weight_kept_percent": 83, "on_the_dopant_percent": 3.8, "mostly_in_its_shell": "p", "on_the_replaced_atom_when_undoped_percent": 0.5}}, "TASK, a meta-GGA made for band gaps": {"k_mesh": "5×5×5, through Γ", "spin": "It was run without spin.", "outcome": "Each dopant gives 1 free hole to the host's valence band, or 6.7×10²⁰ cm⁻³.", "undoped_gap_eV": 1.395, "gap_change_eV": -0.062, "conduction_edge": {"shift_eV": 0.027, "weight_kept_percent": 98, "on_the_dopant_percent": 0.1}, "valence_edge": {"shift_eV": 0.089, "weight_kept_percent": 95, "on_the_dopant_percent": 2.8}, "next_valleys": [{"band": "conduction", "at": "0.25 of the way from K to H", "from_the_edge_when_undoped_eV": 0.096, "change_eV": 0.001}, {"band": "valence", "at": "K", "from_the_edge_when_undoped_eV": 0.222, "change_eV": -0.02}], "free_holes": {"with_the_dopant": {"fermi_level_below_the_valence_edge_eV": 0.277, "fermi_level_below_the_conduction_edge_eV": 1.609, "optical_mass_in_electron_masses": 0.816, "unscreened_plasma_energy_eV": 1.07}, "undoped_in_a_uniform_background": {"gap_change_eV": 0.004, "fermi_level_below_the_valence_edge_eV": 0.3, "optical_mass_in_electron_masses": 0.79, "unscreened_plasma_energy_eV": 1.08}, "undoped_with_rigid_bands": {"fermi_level_below_the_valence_edge_eV": 0.3, "optical_mass_in_electron_masses": 0.789, "optical_mass_by_axis": {"across c": 0.706, "along c": 1.04}, "unscreened_plasma_energy_eV": 1.08, "states_at_the_fermi_level_per_eV_cm3": 5.3e+21}}, "band_at_the_fermi_surface": {"slope_over_the_undoped_band's": 0.97, "at_each_pair_of_k_points": [0.97, 0.97, 0.96, 0.96], "with_only_the_seven_nearest_put_down_to_the_array": 0.94, "with_the_array's_own_slowing": 0.9, "weight_kept_percent": 82, "on_the_dopant_percent": 3.6, "mostly_in_its_shell": "p", "on_the_replaced_atom_when_undoped_percent": 0.5}}, "LAK, a meta-GGA made for gaps and bonding": {"k_mesh": "5×5×5, through Γ", "spin": "It was run without spin.", "outcome": "Each dopant gives 1 free hole to the host's valence band, or 6.7×10²⁰ cm⁻³.", "undoped_gap_eV": 1.201, "gap_change_eV": -0.056, "conduction_edge": {"shift_eV": 0.03, "weight_kept_percent": 98, "on_the_dopant_percent": 0.2}, "valence_edge": {"shift_eV": 0.085, "weight_kept_percent": 95, "on_the_dopant_percent": 2.8}, "next_valleys": [{"band": "conduction", "at": "0.25 of the way from K to H", "from_the_edge_when_undoped_eV": 0.262, "change_eV": -0.002}, {"band": "valence", "at": "K", "from_the_edge_when_undoped_eV": 0.222, "change_eV": -0.016}], "free_holes": {"with_the_dopant": {"fermi_level_below_the_valence_edge_eV": 0.279, "fermi_level_below_the_conduction_edge_eV": 1.425, "optical_mass_in_electron_masses": 0.829, "unscreened_plasma_energy_eV": 1.06}, "undoped_in_a_uniform_background": {"gap_change_eV": 0.001, "fermi_level_below_the_valence_edge_eV": 0.302, "optical_mass_in_electron_masses": 0.801, "unscreened_plasma_energy_eV": 1.08}, "undoped_with_rigid_bands": {"fermi_level_below_the_valence_edge_eV": 0.3, "optical_mass_in_electron_masses": 0.801, "optical_mass_by_axis": {"across c": 0.728, "along c": 1.0}, "unscreened_plasma_energy_eV": 1.08, "states_at_the_fermi_level_per_eV_cm3": 5.2e+21}}, "band_at_the_fermi_surface": {"slope_over_the_undoped_band's": 0.97, "at_each_pair_of_k_points": [0.97, 0.97, 0.97, 0.97], "with_only_the_seven_nearest_put_down_to_the_array": 0.94, "with_the_array's_own_slowing": 0.9, "weight_kept_percent": 84, "on_the_dopant_percent": 3.5, "mostly_in_its_shell": "p", "on_the_replaced_atom_when_undoped_percent": 0.5}}}, "run_times": ["PBEsol relaxation of a doped cell in VASP, 6 runs (72 atoms): 374 to 1,446 s each on 8 vCPUs (AMD EPYC, Intel Xeon).", "r²SCAN+rVV10 relaxation of a doped cell in VASP, 2 runs (72 atoms): 1,618 to 2,077 s each on 32 vCPUs (AMD EPYC, Intel Xeon).", "r²SCAN bands of the doped cell in VASP (72 atoms): 1,294 s on 32 vCPUs (AMD EPYC).", "r²SCAN+rVV10 stress of the doped cell in VASP (72 atoms): 1,982 s on 32 vCPUs (AMD EPYC).", "r²SCAN+rVV10 stress of the undoped cell in VASP (72 atoms): 1,386 s on 32 vCPUs (AMD EPYC).", "r²SCAN bands of the undoped cell in VASP (72 atoms): 1,111 s on 32 vCPUs (Intel Xeon).", "r²SCAN bands of the undoped cell with carriers in a uniform background in VASP (72 atoms): 1,210 s on 32 vCPUs (AMD EPYC).", "TASK bands of the doped cell in VASP (72 atoms): 1,109 s on 32 vCPUs (Intel Xeon).", "TASK bands of the undoped cell in VASP (72 atoms): 969 s on 32 vCPUs (AMD EPYC).", "TASK bands of the undoped cell with carriers in a uniform background in VASP (72 atoms): 1,199 s on 32 vCPUs (AMD EPYC).", "LAK bands of the doped cell in VASP (72 atoms): 1,385 s on 32 vCPUs (AMD EPYC).", "LAK bands of the undoped cell in VASP (72 atoms): 1,109 s on 32 vCPUs (AMD EPYC).", "LAK bands of the undoped cell with carriers in a uniform background in VASP (72 atoms): 883 s on 32 vCPUs (AMD EPYC).", "HSE06 bands of the doped cell in VASP (72 atoms): 9,526 s on 32 vCPUs (AMD EPYC).", "HSE06 bands of the undoped cell in VASP (72 atoms): 11,170 s on 32 vCPUs (AMD EPYC).", "HSE06 bands of the undoped cell with carriers in a uniform background in VASP (72 atoms): 10,249 s on 32 vCPUs (AMD EPYC)."]}